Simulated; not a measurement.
{"formula": "Tl3UNp3S8", "space_group": "R-3m", "property": "magnetic ground state among collinear orders", "method": {"name": "r²SCAN+rVV10", "program": "dft", "known_error": "On compounds of Ce, Yb and the actinides in our tests, it told rightly whether a magnet has a net moment or is an antiferromagnet in 29 of 41, and gave moments to 30 of 43 that have no magnetic order."}, "notes": ["The moments are spins alone, and a site's is that within a sphere whose radius is about 0.4 of its atom's shortest bond.", "A label such as S1 counts that element's sites, in the structure's order.", "The values with spin–orbit coupling rest on a further run, with no atom moved and the spins started along c. All the others leave it out. A small change in an actinide's spin doesn't show that the coupling matters little.", "The polarisation is averaged over about 0.1 eV.", "A partly filled 5f shell has several states in r²SCAN, and a calculation can end in one that is up to 0.1 eV per atom above the lowest, with another gap and another ranking of the magnetic orders.", "The moments on uranium and neptunium are the spins alone, without the orbital moment, which opposes the spin and is usually as large or larger. The real moments on uranium and neptunium, and their order, may be quite different, or they may vanish.", "r²SCAN+rVV10 can give a metal moments that are too large, or that the real one lacks, and can choose the wrong order."], "caution": "Some of these results are doubtful; see the notes after them.", "values": {"magnetic_order": "ferromagnetic", "kind_of_order_is_decided_in_this_method": false, "net_moment_μB_per_formula_unit": 14.0, "magnetisation_T": 0.38, "site_moments_μB": {"U": 2.08, "Np": 3.57, "S1": -0.04, "S2": -0.06}, "spin_polarisation_at_fermi_level_percent": 100, "whole_band_gap_of_the_insulating_spin_eV": 2.55, "with_spin_orbit": {"sizes_of_spin_moments_μB": {"U": 1.99, "Np": 3.41}, "net_spin_moment_μB_per_formula_unit": 13.47}, "without_it_on_the_same_k_points": {"sizes_of_spin_moments_μB": {"U": 2.06, "Np": 3.58}, "net_spin_moment_μB_per_formula_unit": 14.0}, "list_of_orders": [{"order": "spins opposed in 2/3 of the Np–U pairs at 4.10 Å and 1/3 at 7.75 Å", "energy_meV_per_magnetic_atom": -14.9}, {"order": "spins opposed in 1/3 of the Np–U pairs at 4.10 Å and 2/3 at 7.75 Å", "energy_meV_per_magnetic_atom": -5.3}, {"order": "spins opposed in none of the Np–U pairs at 4.10 Å and all at 7.75 Å", "energy_meV_per_magnetic_atom": -0.4}, {"order": "parallel spins", "energy_meV_per_magnetic_atom": 0}, {"order": "Np opposed to U (spins opposed in all of the Np–U pairs at 4.10 Å and all at 7.75 Å)", "energy_meV_per_magnetic_atom": 64}]}, "structure": {"cell": {"a": 8.168, "c": 22.215}, "sites": [["Tl", "9d", 0.5, 0, 0.5], ["U", "3a", 0, 0, 0], ["Np", "9e", 0.5, 0, 0], ["S", "6c", 0, 0, 0.2659], ["S", "18h", 0.1631, 0.8369, 0.066]], "relaxed_in": "r²SCAN+rVV10", "starting_structure": "a calculated one from the Alexandria database"}, "ground_state": {"method": "r²SCAN+rVV10", "program": "dft", "energy_above_hull_meV_per_atom": 51}, "notes_on_the_results": {"notes": ["By their coarse meshes of k-points, the list's energies can be several meV off.", "The magnetic order is undecided, since the runs disagree on how the lowest states rank. The values are for one of them.", "This is the lowest state found from eight collinear starts. The list's distances and energies, per U or Np atom, are from rougher runs with fewer k-points, on the structure relaxed from parallel spins. With the two compared states relaxed and with the full k-points, the lowest of them no longer lies lower. The list leaves out further states, from +49 up.", "It is a half-metal, with its gap in the minority spin. r²SCAN puts the filled 5f levels of uranium and neptunium too high and the empty ones too low, which can close a gap, and then makes its magnetic order and spin polarisation unreliable.", "Spin–orbit coupling takes the ground state's density of states at the Fermi level from 0.22 to 0.27 per eV per atom."]}}